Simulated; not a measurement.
{"formula": "Rb2GeB4O9", "space_group": "P2_1", "property": "band gap under pressure", "method": {"name": "r²SCAN, from cells of slightly less and more volume with the shape and atoms relaxed, at 0 K", "program": "dft", "known_error": "In our tests of r²SCAN on nine mostly stiff crystals without moments, the gap's dE/d ln V was on average 1.0 eV from the measured one and its dE/dP 7 meV per GPa, though a soft crystal's error per GPa can be many times that."}, "notes": ["The remaining notes are on the crystal's structure and ground state.", "The gap in r²SCAN is typically 20 to 30% too narrow, by our tests."], "structure": {"cell": {"a": 6.623, "b": 9.941, "c": 13.247, "beta": 90.39}, "sites": [["Rb", "2a", 0.2069, 0, 0.1266], ["Rb", "2a", 0.2456, 0.7248, 0.3843], ["Rb", "2a", 0.2719, 0.7218, 0.8643], ["Rb", "2a", 0.2787, 0.9426, 0.6182], ["Ge", "2a", 0.2424, 0.2161, 0.3699], ["Ge", "2a", 0.2553, 0.2257, 0.8837], ["B", "2a", 0.0062, 0.5281, 0.1754], ["B", "2a", 0.0985, 0.5527, 0.6613], ["B", "2a", 0.1578, 0.39, 0.0442], ["B", "2a", 0.1634, 0.4115, 0.5157], ["B", "2a", 0.3063, 0.3907, 0.2074], ["B", "2a", 0.3637, 0.4173, 0.7447], ["B", "2a", 0.4303, 0.5495, 0.5934], ["B", "2a", 0.4559, 0.5297, 0.0754], ["O", "2a", 0.0155, 0.9754, 0.9195], ["O", "2a", 0.0224, 0.4637, 0.5792], ["O", "2a", 0.0643, 0.1314, 0.2967], ["O", "2a", 0.0826, 0.3095, 0.9591], ["O", "2a", 0.0916, 0.3115, 0.4531], ["O", "2a", 0.1169, 0.1332, 0.7932], ["O", "2a", 0.1419, 0.4825, 0.2448], ["O", "2a", 0.1696, 0.4614, 0.7464], ["O", "2a", 0.2336, 0.3087, 0.1253], ["O", "2a", 0.2657, 0.6331, 0.6264], ["O", "2a", 0.3159, 0.4854, 0.0073], ["O", "2a", 0.3589, 0.4542, 0.5122], ["O", "2a", 0.3909, 0.3123, 0.2894], ["O", "2a", 0.4028, 0.1248, 0.4495], ["O", "2a", 0.4158, 0.1287, 0.9609], ["O", "2a", 0.4294, 0.3208, 0.8133], ["O", "2a", 0.4744, 0.4813, 0.1711], ["O", "2a", 0.494, 0.9637, 0.3203]], "relaxed_in": "r²SCAN", "starting_structure": "a measured one from the Crystallography Open Database"}, "values": {"gap_slope_with_pressure_meV_per_GPa": 76.4, "gap_slope_with_log_volume_eV": -2.99, "least_direct_gap_slope_with_log_volume_eV": -3.26, "hydrostatic_bulk_modulus_GPa": 39.1}, "ground_state": {"method": "r²SCAN", "program": "dft", "energy_above_hull_meV_per_atom": 0, "band_gap_eV": 4.89, "magnetic_order": "none"}, "notes_on_the_results": {"notes": ["With 2% less and more volume (steps of 0.02 in ln V), and the shape and atoms relaxed, the pressure changes by +0.83 and −0.74 GPa, which is a bulk modulus of 39.1 GPa. Each 1% of volume changes a by 0.42%, b by 0.10% and c by 0.48%, and the angles too.", "The r²SCAN gap changes by +56 meV when squeezed and by −63 meV when stretched, so dE/d ln V is −2.99 eV and dE/dP is 76.4 meV per GPa.", "The least direct gap changes by +67 meV when squeezed and by −63 meV when stretched, so its dE/d ln V is −3.26 eV and its dE/dP is 83.4 meV per GPa."]}, "run_times": {"this_property": ["r²SCAN relaxation in a fixed cell, 7 runs (64 atoms, 48 k-points): from 69 s (4 steps) to 5.2 min (6 steps) on 16 vCPUs, summing to 20 min.", "r²SCAN single point with band energies, 3 runs (64 atoms, 12 k-points): from 39 s (bands at 21 k-points) to 69 s (bands at 36 k-points) on 16 vCPUs (Intel Xeon), summing to 2.5 min.", "Together these used 5.9 vCPU-hours."]}}